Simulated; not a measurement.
{"subject": "A step of wet etching: the Ge–Ge bond of GeH₂F–GeH₃, attacked in water by HF₂⁻, with 3 further water molecules", "context": "The cluster is a free molecule that stands for one site of germanium, with no lattice to hold it. The etchant is met in buffered and dilute HF. Clusters and etchants are crossed systematically, so this needn't be a workable etch, and one step's rate isn't a film's etch rate.", "cluster_smiles": "[F][GeH2:1][GeH3:2]", "etchant_smiles": "[F-:3].F", "numbered_atoms": "1 is the centre, 2 leaves it, and 3 or an atom like it attacks. Protons on N, O, S and halogens are free to move, so the names are of the starting forms.", "total_charge": -1, "method": {"search": "A learned potential (OrbMol-v2), with a correction for the solvent that we fitted to DFT, searched at random for the complexes, intermediates and saddles, with protons passing directly or by way of the other molecules. It kept only paths on which the named etchant breaks the named bond, though a water may bind the centre too, and which leave the cluster's other bonds whole. So an attack by another of the molecules, on another bond or on a capping group may be faster. Most of that search ran on a quicker network that we taught to copy the potential, which then refined the lowest. All structures are closed shells, so no path by way of radicals, or of the solid's own electrons and holes, was searched.", "structures_and_vibrations": "B3LYP-D4 in PySCF, in a C-PCM continuum of water with SMD's radii (but at least 2 Å for metals), then converged the lowest candidates, followed each saddle downhill to both its ends by relaxations in short steps, and gave the vibrations, by differences of its forces. Its basis is def2-SVP on H to F, and def2-TZVP on heavier atoms without the main groups' f functions, with diffuse functions on N, chalcogens and halogens. Every structure, vibration and energy here is from DFT or beyond. ", "energies": "Final energies are single points by PySCF, in the def2-TZVPD basis with density fitting, in SMD's continuum of water at 25 °C, with SMD18's radii for Br and I and at least 2 Å for each metal. Elements past Kr have def2's scalar-relativistic core potentials, and there is no other relativity, no spin–orbit coupling and no counterpoise correction. The second continuum is C-PCM, with 1.2 times the van der Waals radii (1.32 Å for H, and at least 2.4 Å for metals) and no surface tensions. The values in a vacuum are on the same structures. There most ions with two or more negative charges don't bind their last electrons, which only the basis holds in. CCSD(T) is a composite estimate of its basis limit in a vacuum, with ωB97M-V's solvation energy added: Hartree–Fock in quadruple zeta, MP2's correlation extrapolated from triple and quadruple zeta (both by PySCF), and Psi4's DLPNO-CCSD(T) less its local MP2 in triple zeta, with its normal cut-offs, but for a tight one on pairs and looser ones on triples. The bases are jun-cc-pV(n+d)Z for H, B to F and Al to Cl, cc-pwCVnZ for the d block, and aug-cc-pwCVnZ less its highest diffuse shell for the heavier p block, with core potentials from Cu on. The d block's outer cores and the heavier p block's d shells are correlated, and other cores are frozen. On 14 small reactions of ours, the local approximation was 0.014 eV (0.6% of their mean size) from canonical CCSD(T) on average, and at most 0.04 eV (3%), and bound every complex a little too weakly.", "charges_and_bond_orders": "Charges, Wiberg's bond orders (both in intrinsic atomic orbitals) and frontier levels are ωB97M-V's in SMD. Atoms are numbered by their lines in that point's own structure, and angles are in degrees.", "free_energies": "A free energy adds to each method's energy the zero-point and thermal terms of a rigid rotor and harmonic oscillator, with Grimme's free-rotor entropy for soft modes, at 1 mol/L. Each state is the lowest arrangement that was found for it, with no symmetry number or entropy of conformers, so values are for one bond. Changes of conformer and of hydrogen bonds, the moves of protons away from an intermediate's centre or within the reactants' and products' complexes, and a metal's uptake of water are all taken to be fast.", "barriers_and_rates": "The barrier is the largest rise in free energy along the path, from the separate reactants, their complex, or any intermediate that is reached before that rise's top. B3LYP-D4, with estimated thermal terms, judges which minima off the path are so reached. But where such a minimum seemed deep enough to raise the barrier, and its way in lay within about 30 kJ/mol of that top, ωB97M-V at 25 °C settles it for all methods. Every method's barrier is along the path that is lowest by ωB97M-V, which needn't be its own lowest. Rates are Eyring's, with no tunnelling or recrossing. The continuum is that of pure water at 25 °C at every temperature, which is a rough stand-in for a hot or concentrated bath, and its own entropy is counted in the energy. Bringing molecules together costs a gas's entropy here, so a barrier from the separate reactants probably grows too fast with temperature, by roughly 15 kJ/mol in 100 K, and these rates give no reliable activation energy."}, "known_errors": "These calculations missed their check against measurements, in every method. On 31 measured rates of molecules in water, ωB97M-V's barriers are 13 kJ/mol (17%) off on average, which is over a hundredfold in rate. It orders 49 of 53 clearly different pairs of molecules' rates rightly, but its differences are about as far off as the measured ones are large. Against 19 etch rates of Si, Ge and their compounds, each taken as one site's barrier, it's 27 kJ/mol (30%) off, and orders only 16 of 21 clear pairs rightly, so it doesn't predict selectivities. Its 22 activation energies are 30 kJ/mol (51%) too low on average. No molecule tested an oxidation, fluoride's attack on Si, or any bond of Si or Ge but Si–O, and nothing tested HfO₂, ZrO₂, a low-k film or any III–V compound but AlN. For bonds of Ge, ωB97M-V rightly makes SiGe slower than Si in TMAH, but with a barrier 40 kJ/mol (46%) too high. That of Ge in H₂O₂ is 57 (83%) too high, which wrongly makes it slower than Si there, though it really etches far faster. In our own tests, three new searches in place of the one, with an earlier and less thorough way of following them up, moved 102 barriers by 4 kJ/mol (6%) on average, 13 of them by over 10, and by at most 26. Converging and vibrating the structures again in a triple-zeta basis on every atom moved 21 smaller cases' barriers by 1.2 kJ/mol (1.4%) on average, and by at most 4. The forces leave out the grid's response. Adding it, on a finer grid, moved 34 structures' free energies by 0.3 kJ/mol on average (0.4% of a typical barrier), and by at most 3.", "separate_reactants": {"about": "The zero of every level is the cluster alone at 1 mol/L, and the etchant together with its waters at 1 mol/L, each in the continuum. The etchant's waters are arranged as in a further search, for forms with fewer hydrogen bonds, whose softer vibrations lower the free energy. ", "cluster": {"centre": "Ge2", "centre's_charge": 0.77, "centre's_neighbours": [{"atoms": "Ge2–Ge3", "group": "GeH₃, which leaves", "length_ang": 2.436, "bond_order": 0.97, "charge": 0.28}, {"atoms": "Ge2–F1", "group": "F", "length_ang": 1.819, "bond_order": 0.58, "charge": -0.62, "hydrogen_bonds_accepted": 0, "angle_from_the_leaving_atom": 106}, {"atoms": "Ge2–H4", "group": "H", "length_ang": 1.54, "bond_order": 0.94, "charge": -0.1, "angle_from_the_leaving_atom": 116}, {"atoms": "Ge2–H5", "group": "H", "length_ang": 1.54, "bond_order": 0.94, "charge": -0.1, "angle_from_the_leaving_atom": 116}], "highest_filled_eV": -9.987, "lowest_empty_eV": 1.102}, "etchant_with_its_waters": {"molecules": "HF₂⁻ + 3 H₂O", "highest_filled_eV": -11.33, "imaginary_modes_counted_as_real_per_cm": ["52i"]}}, "mechanism": "associative: the centre takes a new group, and the bond breaks afterwards", "lowest_path_found": [{"point": "the reactants' complex", "molecules": "Ge₂H₅F + HF₂⁻ + 3 H₂O", "free_energy_at_25_C_kJ_per_mol": {"PBE0-D3(BJ)": 37.4, "r²SCAN-D4": 34.0, "LC-ωPBE-D3(BJ)": 40.6, "ωB97M-V in C-PCM": 30.6}, "energy_without_thermal_terms_by_ωB97M-V_kJ_per_mol": -30.3, "centre": "Ge2", "centre's_charge": 0.73, "centre's_neighbours": [{"atoms": "Ge2–Ge3", "group": "GeH₃, which leaves", "length_ang": 2.433, "bond_order": 0.97, "charge": 0.26}, {"atoms": "Ge2–F1", "group": "F", "length_ang": 1.861, "bond_order": 0.51, "charge": -0.65, "hydrogen_bonds_accepted": 0, "angle_from_the_leaving_atom": 101}, {"atoms": "Ge2–H9", "group": "H", "length_ang": 1.535, "bond_order": 0.94, "charge": -0.1, "angle_from_the_leaving_atom": 119}, {"atoms": "Ge2–H10", "group": "H", "length_ang": 1.536, "bond_order": 0.94, "charge": -0.1, "angle_from_the_leaving_atom": 119}]}, {"point": "held point 1", "what": "No lower saddle was found for this part, in which Ge2–F5 forms. In its place this is the structure relaxed with Ge2–F5 held apart, from which DFT falls to the bonded side when it's let go.", "force_left_on_that_bond_eV_per_ang": 0.06, "free_energy_at_25_C_kJ_per_mol": {"PBE0-D3(BJ)": 44.4, "r²SCAN-D4": 39.7, "LC-ωPBE-D3(BJ)": 43.8, "ωB97M-V in C-PCM": 44.8}, "energy_without_thermal_terms_by_ωB97M-V_kJ_per_mol": -19.5, "centre": "Ge2", "centre's_charge": 0.73, "centre's_neighbours": [{"atoms": "Ge2–Ge3", "group": "GeH₃, which leaves", "length_ang": 2.437, "bond_order": 0.97, "charge": 0.27}, {"atoms": "Ge2–F1", "group": "F", "length_ang": 1.841, "bond_order": 0.55, "charge": -0.59, "hydrogen_bonds_accepted": 1, "angle_from_the_leaving_atom": 103}, {"atoms": "Ge2–F5", "group": "F", "length_ang": 3.368, "bond_order": 0, "charge": -0.65, "hydrogen_bonds_accepted": 2, "angle_from_the_leaving_atom": 84}, {"atoms": "Ge2–H9", "group": "H", "length_ang": 1.538, "bond_order": 0.95, "charge": -0.08, "angle_from_the_leaving_atom": 117}, {"atoms": "Ge2–H10", "group": "H", "length_ang": 1.534, "bond_order": 0.94, "charge": -0.09, "angle_from_the_leaving_atom": 118}]}, {"point": "intermediate 1", "what": "an adduct", "molecules": "Ge₂H₅F₂⁻ + HF + 3 H₂O", "free_energy_at_25_C_kJ_per_mol": {"PBE0-D3(BJ)": 39.1, "r²SCAN-D4": 30.6, "LC-ωPBE-D3(BJ)": 41.1, "ωB97M-V in C-PCM": 24.5}, "energy_without_thermal_terms_by_ωB97M-V_kJ_per_mol": -38.7, "centre": "Ge2", "centre's_charge": 0.75, "centre's_neighbours": [{"atoms": "Ge2–Ge3", "group": "GeH₃, which leaves", "length_ang": 2.433, "bond_order": 0.97, "charge": 0.24}, {"atoms": "Ge2–F1", "group": "F", "length_ang": 2.012, "bond_order": 0.35, "charge": -0.67, "hydrogen_bonds_accepted": 1, "angle_from_the_leaving_atom": 91}, {"atoms": "Ge2–F4", "group": "F", "length_ang": 2.013, "bond_order": 0.35, "charge": -0.67, "hydrogen_bonds_accepted": 1, "angle_from_the_leaving_atom": 91}, {"atoms": "Ge2–H9", "group": "H", "length_ang": 1.537, "bond_order": 0.94, "charge": -0.1, "angle_from_the_leaving_atom": 120}, {"atoms": "Ge2–H10", "group": "H", "length_ang": 1.535, "bond_order": 0.93, "charge": -0.12, "angle_from_the_leaving_atom": 123}]}, {"point": "saddle 1", "what": "Between the two ends of its descents, Ge2–F5 forms, Ge2–Ge3 breaks and H14 moves from F5 to O6.", "unstable_mode_per_cm": "100i", "that_mode_mostly_changes": ["Ge2–F5", "O6–H14", "F5–H14"], "free_energy_at_25_C_kJ_per_mol": {"PBE0-D3(BJ)": 141.9, "r²SCAN-D4": 130.8, "LC-ωPBE-D3(BJ)": 161.0, "ωB97M-V in C-PCM": 131.1}, "energy_without_thermal_terms_by_ωB97M-V_kJ_per_mol": 76.4, "centre": "Ge2", "centre's_charge": 1.28, "centre's_neighbours": [{"atoms": "Ge2–Ge3", "group": "GeH₃, which leaves", "length_ang": 3.838, "bond_order": 0.04, "charge": -0.38}, {"atoms": "Ge2–F1", "group": "F", "length_ang": 1.815, "bond_order": 0.56, "charge": -0.62, "hydrogen_bonds_accepted": 0, "angle_from_the_leaving_atom": 90}, {"atoms": "Ge2–F4", "group": "F", "length_ang": 1.787, "bond_order": 0.61, "charge": -0.59, "hydrogen_bonds_accepted": 0, "angle_from_the_leaving_atom": 166}, {"atoms": "Ge2–F5", "group": "FH", "length_ang": 2.401, "bond_order": 0.15, "charge": -0.59, "hydrogen_bonds_accepted": 0, "angle_from_the_leaving_atom": 93}, {"atoms": "Ge2–H9", "group": "H", "length_ang": 1.515, "bond_order": 0.91, "charge": -0.09, "angle_from_the_leaving_atom": 82}, {"atoms": "Ge2–H10", "group": "H", "length_ang": 1.516, "bond_order": 0.91, "charge": -0.09, "angle_from_the_leaving_atom": 56}], "other_changing_bonds": [{"atoms": "F5–H14", "length_ang": 1.111, "bond_order": 0.44}, {"atoms": "O6–H14", "length_ang": 1.243, "bond_order": 0.39}]}, {"point": "intermediate 2", "what": "an intermediate with the bond broken and a new group on the centre", "molecules": "GeH₂F₃⁻ + GeH₃⁻ + H₃O⁺ + 2 H₂O", "free_energy_at_25_C_kJ_per_mol": {"PBE0-D3(BJ)": 129.3, "r²SCAN-D4": 114.2, "LC-ωPBE-D3(BJ)": 148.6, "ωB97M-V in C-PCM": 121.9}, "energy_without_thermal_terms_by_ωB97M-V_kJ_per_mol": 57.6, "centre": "Ge2", "centre's_charge": 1.28, "centre's_neighbours": [{"atoms": "Ge2–Ge3", "group": "GeH₃, which leaves", "length_ang": 4.585, "bond_order": 0, "charge": -0.32}, {"atoms": "Ge2–F1", "group": "F", "length_ang": 1.877, "bond_order": 0.48, "charge": -0.67, "hydrogen_bonds_accepted": 0, "angle_from_the_leaving_atom": 105}, {"atoms": "Ge2–F4", "group": "F", "length_ang": 1.812, "bond_order": 0.56, "charge": -0.58, "hydrogen_bonds_accepted": 1, "angle_from_the_leaving_atom": 88}, {"atoms": "Ge2–F5", "group": "F", "length_ang": 1.995, "bond_order": 0.36, "charge": -0.63, "hydrogen_bonds_accepted": 1, "angle_from_the_leaving_atom": 75}, {"atoms": "Ge2–H9", "group": "H", "length_ang": 1.524, "bond_order": 0.91, "charge": -0.11, "angle_from_the_leaving_atom": 152}, {"atoms": "Ge2–H10", "group": "H", "length_ang": 1.524, "bond_order": 0.9, "charge": -0.12, "angle_from_the_leaving_atom": 28}]}, {"point": "saddle 2", "what": "Between the two ends of its descents, H14 moves from O6 to Ge3.", "unstable_mode_per_cm": "730i", "that_mode_mostly_changes": ["Ge3–H14", "O6–H14"], "free_energy_at_25_C_kJ_per_mol": {"PBE0-D3(BJ)": 130.9, "r²SCAN-D4": 114.4, "LC-ωPBE-D3(BJ)": 145.5, "ωB97M-V in C-PCM": 124.9}, "energy_without_thermal_terms_by_ωB97M-V_kJ_per_mol": 68.2, "centre": "Ge2", "centre's_charge": 1.29, "centre's_neighbours": [{"atoms": "Ge2–Ge3", "group": "GeH₃, which leaves", "length_ang": 4.554, "bond_order": 0, "charge": -0.2}, {"atoms": "Ge2–F1", "group": "F", "length_ang": 1.887, "bond_order": 0.47, "charge": -0.68, "hydrogen_bonds_accepted": 0, "angle_from_the_leaving_atom": 112}, {"atoms": "Ge2–F4", "group": "F", "length_ang": 1.798, "bond_order": 0.59, "charge": -0.6, "hydrogen_bonds_accepted": 0, "angle_from_the_leaving_atom": 130}, {"atoms": "Ge2–F5", "group": "F", "length_ang": 1.991, "bond_order": 0.36, "charge": -0.65, "hydrogen_bonds_accepted": 1, "angle_from_the_leaving_atom": 71}, {"atoms": "Ge2–H9", "group": "H", "length_ang": 1.526, "bond_order": 0.9, "charge": -0.13, "angle_from_the_leaving_atom": 109}, {"atoms": "Ge2–H10", "group": "H", "length_ang": 1.524, "bond_order": 0.89, "charge": -0.13, "angle_from_the_leaving_atom": 27}], "other_changing_bonds": [{"atoms": "Ge3–H14", "length_ang": 1.942, "bond_order": 0.45}, {"atoms": "O6–H14", "length_ang": 1.165, "bond_order": 0.47}]}, {"point": "the products' complex", "molecules": "GeH₂F₃⁻ + GeH₄ + 3 H₂O", "free_energy_at_25_C_kJ_per_mol": {"PBE0-D3(BJ)": 24.9, "r²SCAN-D4": 5.4, "LC-ωPBE-D3(BJ)": 16.1, "ωB97M-V in C-PCM": 3.4}, "energy_without_thermal_terms_by_ωB97M-V_kJ_per_mol": -58.1, "centre": "Ge2", "centre's_charge": 1.28, "centre's_neighbours": [{"atoms": "Ge2–Ge3", "group": "GeH₄, which leaves", "length_ang": 4.258, "bond_order": 0, "charge": 0.38}, {"atoms": "Ge2–F1", "group": "F", "length_ang": 1.885, "bond_order": 0.47, "charge": -0.68, "hydrogen_bonds_accepted": 0}, {"atoms": "Ge2–F4", "group": "F", "length_ang": 1.798, "bond_order": 0.58, "charge": -0.6, "hydrogen_bonds_accepted": 0}, {"atoms": "Ge2–F5", "group": "F", "length_ang": 1.986, "bond_order": 0.37, "charge": -0.63, "hydrogen_bonds_accepted": 2}, {"atoms": "Ge2–H9", "group": "H", "length_ang": 1.526, "bond_order": 0.9, "charge": -0.12}, {"atoms": "Ge2–H10", "group": "H", "length_ang": 1.525, "bond_order": 0.9, "charge": -0.13}]}], "barrier": {"at_25_C_kJ_per_mol": {"ωB97M-V": 140.0, "PBE0-D3(BJ)": 141.9, "r²SCAN-D4": 130.8, "LC-ωPBE-D3(BJ)": 161.0, "ωB97M-V in C-PCM": 131.1}, "range_over_the_methods_kJ_per_mol": 30.2, "that_range_as_percent_of_ωB97M-V's_barrier": 22, "by_ωB97M-V_it_runs": "from the separate reactants to saddle 1", "its_parts_by_ωB97M-V_kJ_per_mol": {"energy_in_a_vacuum": 28.7, "the_continuum": 47.6, "zero_point_energy": 2.9, "thermal_enthalpy": -4.9, "minus_T_times_entropy": 65.6}, "the_same_rise_by_the_structures'_B3LYP-D4_kJ_per_mol": 161.3}, "rates": [{"celsius": 25, "barrier_by_ωB97M-V_kJ_per_mol": 140.0, "log10_of_the_rate_per_second_with_1_mol_per_L_of_etchant": {"ωB97M-V": -11.7, "PBE0-D3(BJ)": -12.1, "r²SCAN-D4": -10.1, "LC-ωPBE-D3(BJ)": -15.4, "ωB97M-V in C-PCM": -10.2}, "log10_of_the_dilute_rate_constant_from_the_separate_reactants_by_ωB97M-V_L_per_mol_s": -11.7}, {"celsius": 80, "barrier_by_ωB97M-V_kJ_per_mol": 151.7, "log10_of_the_rate_per_second_with_1_mol_per_L_of_etchant": {"ωB97M-V": -9.6, "PBE0-D3(BJ)": -9.9, "r²SCAN-D4": -8.2, "LC-ωPBE-D3(BJ)": -12.7, "ωB97M-V in C-PCM": -8.2}}], "another_path": {"mechanism": "direct: no adduct of the new group was found to lie on the path", "points": ["the reactants' complex", {"point": "saddle 3", "what": "Between the two ends of its descents, Ge2–F4 forms, Ge2–O6 forms and Ge2–Ge3 breaks.", "unstable_mode_per_cm": "72i", "that_mode_mostly_changes": ["Ge2–O6", "Ge2–Ge3"], "free_energy_at_25_C_kJ_per_mol": {"ωB97M-V": 142.8, "PBE0-D3(BJ)": 144.7, "r²SCAN-D4": 134.6, "LC-ωPBE-D3(BJ)": 163.4, "ωB97M-V in C-PCM": 130.0}, "energy_without_thermal_terms_by_ωB97M-V_kJ_per_mol": 77.6, "centre": "Ge2", "centre's_charge": 1.21, "centre's_neighbours": [{"atoms": "Ge2–Ge3", "group": "GeH₃, which leaves", "length_ang": 3.272, "bond_order": 0.21, "charge": -0.35}, {"atoms": "Ge2–F1", "group": "F", "length_ang": 1.797, "bond_order": 0.58, "charge": -0.6, "hydrogen_bonds_accepted": 0, "angle_from_the_leaving_atom": 75}, {"atoms": "Ge2–F4", "group": "F", "length_ang": 1.82, "bond_order": 0.55, "charge": -0.62, "hydrogen_bonds_accepted": 0, "angle_from_the_leaving_atom": 170}, {"atoms": "Ge2–O6", "group": "OH₂", "length_ang": 2.875, "bond_order": 0.07, "charge": -0.75, "hydrogen_bonds_accepted": 1, "angle_from_the_leaving_atom": 106}, {"atoms": "Ge2–H9", "group": "H", "length_ang": 1.514, "bond_order": 0.91, "charge": -0.08, "angle_from_the_leaving_atom": 81}, {"atoms": "Ge2–H10", "group": "H", "length_ang": 1.515, "bond_order": 0.91, "charge": -0.08, "angle_from_the_leaving_atom": 81}]}, {"point": "intermediate 3", "what": "an intermediate with the bond broken and a new group on the centre", "molecules": "GeH₄OF₂ + GeH₃⁻ + HF + 2 H₂O", "free_energy_at_25_C_kJ_per_mol": {"ωB97M-V": 135.2, "PBE0-D3(BJ)": 136.3, "r²SCAN-D4": 124.9, "LC-ωPBE-D3(BJ)": 157.3, "ωB97M-V in C-PCM": 125.2}, "energy_without_thermal_terms_by_ωB97M-V_kJ_per_mol": 65.6, "centre": "Ge2", "centre's_charge": 1.27, "centre's_neighbours": [{"atoms": "Ge2–Ge3", "group": "GeH₃, which leaves", "length_ang": 4.576, "bond_order": 0, "charge": -0.38}, {"atoms": "Ge2–F1", "group": "F", "length_ang": 1.807, "bond_order": 0.57, "charge": -0.57, "hydrogen_bonds_accepted": 1, "angle_from_the_leaving_atom": 74}, {"atoms": "Ge2–F5", "group": "F", "length_ang": 1.851, "bond_order": 0.51, "charge": -0.65, "hydrogen_bonds_accepted": 0, "angle_from_the_leaving_atom": 126}, {"atoms": "Ge2–O7", "group": "OH₂", "length_ang": 2.175, "bond_order": 0.32, "charge": -0.71, "hydrogen_bonds_accepted": 0, "angle_from_the_leaving_atom": 53}, {"atoms": "Ge2–H9", "group": "H", "length_ang": 1.52, "bond_order": 0.91, "charge": -0.1, "angle_from_the_leaving_atom": 138}, {"atoms": "Ge2–H10", "group": "H", "length_ang": 1.52, "bond_order": 0.91, "charge": -0.1, "angle_from_the_leaving_atom": 49}]}, {"point": "saddle 4", "what": "Between the two ends of its descents, H14 moves from F4 to O6 and H15 moves from O6 to Ge3.", "unstable_mode_per_cm": "1070i", "that_mode_mostly_changes": ["O6–H15", "Ge3–H15"], "free_energy_at_25_C_kJ_per_mol": {"ωB97M-V": 143.3, "PBE0-D3(BJ)": 139.8, "r²SCAN-D4": 121.8, "LC-ωPBE-D3(BJ)": 156.7, "ωB97M-V in C-PCM": 133.0}, "energy_without_thermal_terms_by_ωB97M-V_kJ_per_mol": 83.2, "centre": "Ge2", "centre's_charge": 1.26, "centre's_neighbours": [{"atoms": "Ge2–Ge3", "group": "GeH₃, which leaves", "length_ang": 4.964, "bond_order": 0, "charge": -0.15}, {"atoms": "Ge2–F1", "group": "F", "length_ang": 1.861, "bond_order": 0.5, "charge": -0.66, "hydrogen_bonds_accepted": 0, "angle_from_the_leaving_atom": 133}, {"atoms": "Ge2–F5", "group": "F", "length_ang": 1.808, "bond_order": 0.57, "charge": -0.57, "hydrogen_bonds_accepted": 1, "angle_from_the_leaving_atom": 45}, {"atoms": "Ge2–O7", "group": "OH₂", "length_ang": 2.134, "bond_order": 0.35, "charge": -0.72, "hydrogen_bonds_accepted": 0, "angle_from_the_leaving_atom": 44}, {"atoms": "Ge2–H9", "group": "H", "length_ang": 1.522, "bond_order": 0.91, "charge": -0.11, "angle_from_the_leaving_atom": 115}, {"atoms": "Ge2–H10", "group": "H", "length_ang": 1.521, "bond_order": 0.91, "charge": -0.1, "angle_from_the_leaving_atom": 90}], "other_changing_bonds": [{"atoms": "Ge3–H15", "length_ang": 1.897, "bond_order": 0.5}, {"atoms": "F4–H14", "length_ang": 1.42, "bond_order": 0.21}, {"atoms": "O6–H14", "length_ang": 1.041, "bond_order": 0.63}, {"atoms": "O6–H15", "length_ang": 1.207, "bond_order": 0.42}], "other_imaginary_modes_counted_as_real_per_cm": ["23i"]}, "the products' complex"], "barrier_at_25_C_kJ_per_mol": {"ωB97M-V": 143.3, "PBE0-D3(BJ)": 144.7, "r²SCAN-D4": 134.6, "LC-ωPBE-D3(BJ)": 163.4, "ωB97M-V in C-PCM": 133.0}}, "other_minima": [{"point": "intermediate 4", "what": "an adduct", "molecules": "Ge₂H₇OF + HF₂⁻ + 2 H₂O", "free_energy_at_25_C_kJ_per_mol": {"ωB97M-V": 36.8, "PBE0-D3(BJ)": 34.0, "r²SCAN-D4": 30.5, "LC-ωPBE-D3(BJ)": 38.6, "ωB97M-V in C-PCM": 26.1}, "energy_without_thermal_terms_by_ωB97M-V_kJ_per_mol": -34.3, "centre": "Ge2", "centre's_charge": 0.73, "centre's_neighbours": [{"atoms": "Ge2–Ge3", "group": "GeH₃, which leaves", "length_ang": 2.434, "bond_order": 0.97, "charge": 0.26}, {"atoms": "Ge2–F1", "group": "F", "length_ang": 1.886, "bond_order": 0.47, "charge": -0.67, "hydrogen_bonds_accepted": 0, "angle_from_the_leaving_atom": 98}, {"atoms": "Ge2–O8", "group": "OH₂", "length_ang": 2.401, "bond_order": 0.21, "charge": -0.77, "hydrogen_bonds_accepted": 0, "angle_from_the_leaving_atom": 88}, {"atoms": "Ge2–H9", "group": "H", "length_ang": 1.535, "bond_order": 0.94, "charge": -0.1, "angle_from_the_leaving_atom": 120}, {"atoms": "Ge2–H10", "group": "H", "length_ang": 1.534, "bond_order": 0.94, "charge": -0.1, "angle_from_the_leaving_atom": 120}]}], "net_reaction": {"about": "That bond's reaction with the neutral reagent, between separate molecules in the continuum with no explicit water, each at 1 mol/L but for water, which is pure. Against eight measured equilibria, ωB97M-V's net reactions are 28 kJ/mol (109%) too favourable for the four in which HF replaces a borate's OH, and 6 (47%) off on average for the rest. Against the NBS tables (Wagman et al., J. Phys. Chem. Ref. Data 11, Suppl. 2, 1982), ωB97M-V in SMD hydrates a lone HF 14 kJ/mol (43%) too weakly, and a water 4 kJ/mol (16%) too strongly, which by itself makes the side with HF too high.", "smiles": "F + [F][GeH2][GeH3] >> [F][GeH2][F] + [GeH4]", "free_energy_at_25_C_kJ_per_mol": {"ωB97M-V": -40.3, "PBE0-D3(BJ)": -27.5, "r²SCAN-D4": -40.9, "LC-ωPBE-D3(BJ)": -36.9, "CCSD(T)": -32.7, "ωB97M-V in C-PCM": -37.0}, "energy_without_thermal_terms_by_ωB97M-V_kJ_per_mol": -33.7}, "other_saddles_or_held_points": {"about": "These are the structures' own B3LYP-D4 energies, with no thermal terms, above the reactants' complex. None is on the paths above.", "list": [{"between": ["the reactants' complex", "intermediate 4"], "is_a_saddle": false, "energy_kJ_per_mol": 7.6, "changing_bonds_ang": ["Ge–O 3.46"]}, {"between": ["intermediate 3", "an intermediate with the bond broken and a new group on the centre"], "is_a_saddle": false, "energy_kJ_per_mol": 123.8, "changing_bonds_ang": ["Ge–F 3.37"]}, {"between": ["intermediate 1", "an intermediate with the bond broken and a new group on the centre"], "is_a_saddle": false, "energy_kJ_per_mol": 127.1, "changing_bonds_ang": ["Ge–Ge 4.00"]}, {"between": ["intermediate 2", "an intermediate with the bond broken and a new group on the centre"], "is_a_saddle": true, "energy_kJ_per_mol": 130.5, "changing_bonds_ang": ["Ge–F 2.69", "F–H 1.12", "O–H 1.24"]}]}, "starts_in_the_search": 8119, "series": ["Ge–GeH₃, with H or F on the centre, in which what changes is the number of F groups on the centre", "GeH₂F–GeH₃ with each etchant"], "structures_ang": {"the separate cluster": ["F -2.134 0.991 0.185", "Ge -0.422 1.012 -0.432", "Ge 0.600 -1.042 0.387", "H 0.129 2.326 0.151", "H -0.617 1.112 -1.956", "H 2.052 -1.108 -0.118", "H -0.192 -2.250 -0.141", "H 0.583 -1.040 1.926"], "the reactants' complex": ["F 0.614 4.232 -0.610", "Ge -0.073 2.648 0.085", "Ge 1.263 1.014 -1.123", "F -2.470 -0.851 -0.524", "F -1.348 -2.720 -1.206", "O 1.150 -2.810 -0.256", "O 0.775 -1.364 2.130", "O -1.062 0.556 1.175", "H 0.225 2.907 1.569", "H -1.542 2.844 -0.314", "H 2.038 1.736 -2.244", "H 2.268 0.342 -0.172", "H 0.358 -0.060 -1.748", "H -1.903 -1.800 -0.874", "H 0.241 -2.781 -0.641", "H 0.940 -1.889 1.315", "H -1.625 0.041 0.536", "H 0.146 -0.670 1.837", "H 1.670 -2.214 -0.815", "H -1.665 0.842 1.878"], "held point 1": ["F 0.274 -1.647 2.262", "Ge 0.900 -0.967 0.669", "Ge 0.429 1.417 0.858", "F -0.962 -0.121 -2.567", "F 1.317 -0.287 -2.603", "O -2.475 -1.448 1.900", "O -2.757 0.048 -0.512", "O 3.259 1.105 -1.432", "H 2.377 -1.394 0.705", "H 0.083 -1.795 -0.331", "H 1.637 2.112 1.510", "H -0.809 1.589 1.755", "H 0.167 2.023 -0.528", "H 0.146 -0.198 -2.571", "H -2.859 -0.874 2.581", "H -1.541 -1.556 2.168", "H -2.540 -0.498 0.272", "H -2.030 -0.082 -1.157", "H 2.500 0.627 -1.845", "H 2.885 1.946 -1.133"], "intermediate 1": ["F 1.004 2.000 1.716", "Ge 0.375 0.102 1.947", "Ge 1.843 -0.642 0.155", "F -0.341 -1.766 2.168", "F -0.052 -0.416 -3.398", "O -1.405 0.322 -1.531", "O -1.929 -1.850 0.058", "O -0.291 2.608 -0.506", "H 0.879 0.097 3.399", "H -1.062 0.586 1.705", "H 3.203 -1.071 0.751", "H 1.253 -1.855 -0.591", "H 2.111 0.483 -0.864", "H -0.604 -0.110 -2.602", "H -1.538 -0.410 -0.876", "H -0.986 1.091 -1.066", "H -1.342 -1.906 0.855", "H -1.709 -2.630 -0.472", "H 0.351 2.913 -1.165", "H 0.240 2.452 0.317"], "saddle 1": ["F -3.346 0.939 0.137", "Ge -1.687 1.476 0.642", "Ge -0.195 -0.401 -2.356", "F -2.257 2.696 1.815", "F 0.455 2.265 1.385", "O 1.982 0.790 0.368", "O -0.618 -2.421 0.336", "O 1.652 -1.540 1.552", "H -1.186 0.249 1.376", "H -1.198 2.163 -0.618", "H 0.452 -1.122 -3.631", "H -0.997 0.687 -3.210", "H 1.079 0.565 -2.136", "H 1.190 1.580 0.911", "H 1.667 0.657 -0.555", "H 1.876 -0.106 0.823", "H -0.535 -3.318 -0.024", "H -0.614 -1.829 -0.467", "H 0.819 -1.911 1.159", "H 1.459 -1.418 2.494"], "intermediate 2": ["F 2.904 1.639 -1.969", "Ge 2.084 -0.028 -1.693", "Ge 0.317 0.182 2.532", "F 0.528 0.680 -2.294", "F 1.048 -1.720 -1.489", "O -2.696 -0.614 -0.499", "O -1.299 1.709 -0.495", "O -0.647 -1.921 0.337", "H 2.896 -0.724 -2.778", "H 2.225 0.031 -0.177", "H 0.031 1.664 1.996", "H -0.302 0.424 3.979", "H 1.830 0.459 2.938", "H -3.418 -0.594 0.149", "H -2.292 0.295 -0.480", "H -1.502 -1.455 0.003", "H -0.615 1.425 -1.135", "H -0.841 1.704 0.367", "H -0.295 -1.304 1.120", "H 0.045 -1.851 -0.414"], "saddle 2": ["F 1.696 2.630 -1.403", "Ge 0.031 1.745 -1.454", "Ge -0.962 -0.273 2.506", "F -0.700 3.193 -2.229", "F -1.782 0.930 -1.579", "O -1.687 -1.295 -0.333", "O 2.231 -0.562 0.475", "O 0.665 -2.194 -1.070", "H 0.526 0.697 -2.447", "H -0.103 1.723 0.064", "H -1.192 -1.060 3.859", "H 0.596 -0.004 2.681", "H -1.469 1.150 2.971", "H -1.471 -0.949 0.758", "H -1.797 -0.435 -0.849", "H -0.804 -1.681 -0.650", "H 1.650 -0.307 1.217", "H 2.473 0.278 0.054", "H 1.274 -1.594 -0.568", "H 0.826 -1.993 -2.005"], "the products' complex": ["F -2.659 2.650 -1.502", "Ge -1.615 2.073 -0.044", "Ge 0.009 -1.255 -2.146", "F -2.283 0.417 -0.252", "F -0.581 1.300 1.465", "O 2.160 1.300 1.294", "O -0.402 -1.365 1.738", "O 2.280 -1.539 1.137", "H -2.383 2.924 0.963", "H -0.300 2.328 -0.772", "H -0.977 -0.535 -3.082", "H 1.026 -2.045 -2.994", "H -0.759 -2.238 -1.244", "H 1.184 1.369 1.350", "H 0.756 -0.226 -1.287", "H 2.315 0.334 1.219", "H -0.537 -0.394 1.624", "H -0.886 -1.765 0.999", "H 2.342 -1.776 0.199", "H 1.310 -1.557 1.334"], "saddle 3": ["F 0.235 -1.203 3.172", "Ge 0.736 -0.200 1.768", "Ge -2.514 -0.452 1.488", "F 2.506 -0.235 2.192", "F -0.591 -0.624 -2.812", "O 1.604 1.346 -0.495", "O -0.998 1.085 -1.177", "O 2.151 -0.555 -2.391", "H 0.682 -1.066 0.527", "H 0.358 1.237 2.061", "H -3.914 -0.159 0.779", "H -2.754 -2.015 1.679", "H -2.979 -0.026 2.950", "H -0.803 0.104 -2.103", "H 2.132 2.152 -0.592", "H 1.945 0.706 -1.167", "H -1.390 0.671 -0.364", "H -0.074 1.335 -0.907", "H 1.208 -0.712 -2.607", "H 2.460 -1.388 -2.002"], "intermediate 3": ["F -0.341 1.800 0.833", "Ge -0.621 2.209 -0.905", "Ge 2.476 -1.160 -0.887", "F -0.603 -1.904 2.493", "F -0.274 3.994 -0.560", "O 1.047 -0.263 1.960", "O -0.990 0.082 -1.175", "O -2.480 -1.141 0.672", "H -2.102 2.368 -1.207", "H 0.590 1.964 -1.791", "H 3.186 -2.470 -1.464", "H 3.263 -0.143 -1.836", "H 1.217 -1.281 -1.886", "H 0.135 -1.194 2.262", "H 1.593 -0.590 1.177", "H 0.563 0.511 1.597", "H -1.542 -0.377 -0.476", "H -0.174 -0.451 -1.290", "H -1.870 -1.445 1.381", "H -3.073 -0.508 1.105"], "saddle 4": ["F -3.468 -2.091 -0.169", "Ge -1.773 -1.826 0.552", "Ge 2.424 0.057 -1.313", "F 0.426 0.839 2.334", "F -1.383 -0.682 -0.793", "O 0.860 2.180 0.319", "O 0.184 -1.390 1.282", "O -1.500 2.052 -0.971", "H -2.261 -1.148 1.824", "H -1.260 -3.230 0.273", "H 3.995 0.034 -1.453", "H 2.028 -0.237 -2.813", "H 2.222 -1.407 -0.731", "H 0.676 1.652 1.196", "H 1.507 1.406 -0.344", "H -0.020 2.225 -0.152", "H 0.288 -0.464 1.725", "H 0.890 -1.452 0.610", "H -2.248 2.403 -0.463", "H -1.588 1.078 -0.914"], "intermediate 4": ["F -1.846 2.799 -2.548", "Ge -0.504 1.856 -1.617", "Ge -1.964 0.544 -0.179", "F 0.720 -1.760 2.765", "F 0.881 -3.154 0.965", "O 1.223 -1.859 -1.326", "O 0.944 0.813 2.158", "O 1.356 0.771 -0.557", "H 0.138 1.209 -2.852", "H 0.206 3.094 -1.054", "H -3.384 0.513 -0.780", "H -2.041 1.187 1.221", "H -1.450 -0.899 -0.031", "H 0.799 -2.460 1.865", "H 1.072 -2.369 -0.492", "H 0.391 -1.936 -1.818", "H 0.838 -0.139 2.407", "H 0.058 1.195 2.262", "H 1.235 0.782 0.426", "H 1.330 -0.185 -0.814"]}, "run_times": ["search by a learned potential (OrbMol-v2) plus a model of solvation, 2 runs (12 to 20 atoms): 333 to 1,141 s each on 16 vCPUs (AMD EPYC).", "convergence of saddles, with the descents to their ends, by B3LYP-D4 in C-PCM water, in PySCF, 11 runs (20 atoms): 248 to 993 s each on 8 vCPUs (AMD EPYC, Intel Xeon).", "relaxation of the lowest candidates by B3LYP-D4 in C-PCM water, in PySCF, 6 runs (20 atoms): 269 to 448 s each on 8 vCPUs (AMD EPYC, Intel Xeon).", "vibrations by B3LYP-D4 in C-PCM water, in PySCF, 11 runs (20 atoms): 311 to 557 s each on 16 vCPUs (AMD EPYC, Intel Xeon).", "def2-TZVPD single points in PySCF, in four functionals in SMD water, and in ωB97M-V also in C-PCM and a vacuum, 20 runs (2 to 20 atoms): 11 to 666 s each on 4 vCPUs (AMD EPYC, Intel Xeon).", "search by a learned potential (OrbMol-v2) plus a model of solvation, 4 runs (2 to 8 atoms): 11 to 151 s each on 4 vCPUs (AMD EPYC).", "relaxation of the lowest candidates by B3LYP-D4 in C-PCM water, in PySCF, 5 runs (2 to 12 atoms): 12 to 105 s each on 4 vCPUs (AMD EPYC).", "vibrations by B3LYP-D4 in C-PCM water, in PySCF, 5 runs (2 to 12 atoms): 7 to 189 s each on 4 vCPUs (AMD EPYC)."]}